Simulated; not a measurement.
{"formula": "Eu2AuGe3", "space_group": "Fmmm", "property": "surface energy and work function", "of": {"face": "(0 0 1)", "terminations": ["2 Eu, with AuGe at 1.25 Å beneath it as cut", "AuGe, with 2 Ge at 1.24 Å beneath it as cut"]}, "method": {"name": "r²SCAN on a slab", "program": "dft", "known_error": "In our r²SCAN tests on four faces of Fe and Ni, work functions were 0.25 to 1.0 eV too low, and Fe's mean surface energy matched measurement; other magnets' are untested."}, "notes": ["The slab was started in the crystal's magnetic order, and no other was tried at the face.", "The surface stress is rough: in our test on one face of a metal, it went from 0.8 to 1.9 N/m with the mesh and the thickness.", "The moments are sizes, for each element's outermost atoms, however deep those lie. Each is within a sphere whose radius is about 0.4 of its atom's shortest bond, so a change in that bond at the face changes the value by that alone.", "The cut breaks 21.0 Eu–Ge (3.33 to 3.34 Å), 10.5 Eu–Au (3.33 Å) and 5.3 Au–Ge (2.51 Å) bonds per nm², for the two new faces together.", "The slab's two sides differ, so its energy and stress are their means, and any pair of numbers is in the order of the terminations.", "The slab is bare and stoichiometric. A learned potential (PET-OMat) chose its cut and starting positions, from which r²SCAN relaxed it, with its middle held. A reconstruction may have been missed, and no other thickness was tried.", "The values leave out spin–orbit coupling.", "The remaining notes are on the crystal's structure and ground state.", "r²SCAN puts Eu's filled 4f levels too high, which narrows the gap of a compound of divalent Eu or closes it, and its volume can be 5% too small.", "r²SCAN can choose the wrong magnetic order in a metal."], "caution": "The crystal's structure or ground state is in some doubt; see the notes after the results.", "values": {"mean_surface_energy_J_per_m2": 1.05, "work_function_eV": [2.36, 4.79], "mean_tensile_surface_stress_averaged_over_directions_N_per_m": 0.4, "outer_atoms_move_out_from_slab_middle_A": [{"Eu": -0.24}, {"Ge": 0.27, "Au": -0.5}], "moment_within_spheres_of_topmost_atoms_μB": [{"Eu": 6.88}, {"Eu": 6.73}], "their_moment_within_spheres_in_the_crystal_μB": [{"Eu": 6.85}, {"Eu": 6.81}]}, "structure": {"cell": {"a": 8.589, "b": 8.865, "c": 14.85}, "sites": [["Eu", "8f", 0.25, 0.25, 0.25], ["Eu", "8h", 0, 0.2466, 0], ["Au", "8i", 0, 0, 0.3335], ["Ge", "8i", 0, 0, 0.1648], ["Ge", "16n", 0.2483, 0, 0.0824]], "relaxed_in": "r²SCAN", "starting_structure": "a measured one from the Crystallography Open Database", "slab": {"atoms": 24, "thickness_A": 14.9, "surface_cell": {"a": 6.17, "b": 6.17, "gamma": 91.8}}}, "ground_state": {"method": "r²SCAN", "program": "dft", "energy_above_hull_meV_per_atom": 0, "magnetic_order": "ferromagnetic", "kind_of_order_is_decided_in_this_method": false}, "notes_on_the_results": {"notes": ["Another cut of this face gives 1.02 J/m².", "The remaining notes are on the crystal's structure and ground state.", "The magnetic order is undecided, since the lowest states are too close to rank with confidence.", "Spin–orbit coupling takes the ground state's density of states at the Fermi level from 0.43 to 0.91 per eV per atom. So large a change may come from a sharp peak, and is then unreliable."]}, "run_times": {"this_property": ["The learned potential PET-OMat, first guess at the structure, which DFT may not use (12 atoms): 11 s on 4 vCPUs (AMD EPYC).", "The learned potential PET-OMat, screening and relaxations of candidate slabs, 3 runs (at most 96 atoms): from 70 s (1 face) to 7.1 min (13 faces) on 16 vCPUs, summing to 10 min.", "r²SCAN relaxation in a fixed cell, 6 runs (spin-polarised, cell with vacuum): from 2.6 min (24 atoms, 36 k-points, 5 steps) to 5.9 min (36 atoms, 25 k-points, 6 steps) on 16 vCPUs (Intel Xeon), summing to 23 min.", "r²SCAN single point, 10 runs (spin-polarised): from 30 s (12 atoms, 9×9×9 k-mesh) to 6.7 min (36 atoms, 49 k-points, cell with vacuum) on 16 vCPUs, summing to 36 min.", "Together these used 18 vCPU-hours.", "These runs were for 6 cuts of its faces together."]}}